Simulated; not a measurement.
{"material": "amorphous Ti₀.₈Hf₀.₂O₂ on InP", "family": "amorphous insulators on silicon, germanium and other cubic channels", "design": {"channel": "InP", "host": "Ti", "guest": "Hf", "share": 0.2, "nitrogen": 0}, "what": "one periodic stack of amorphous Ti₀.₈Hf₀.₂O₂ and InP(001), with two interfaces", "formula": "Hf10In48Ti40O112P40", "method": "A stack is periodic, with two abrupt interfaces on InP(001), and has no native oxide, interlayer, hydrogen or fixed charge. Both of the channel's faces end in In. The insulator has just enough extra anions to take the electrons of the faces' cut bonds. The insulator was melted and quenched between the faces by the learned potential PET-MAD, with every mass set to 25 u, under restraints that keep the channel whole, its back bonds free of anions, the anions apart and the film unpolarised. Then r²SCAN relaxed it for up to about eight steps at one k-point, with the channel's inner planes held, and lined up the two sides by the potentials at their atoms. The insulator's edges are medians over 6 cells of the glass alone, which PET-MAD quenched and r²SCAN relaxed. They are from PBE0 with 1/ε∞ of exact exchange, in one snapshot of PET-MAD's zero-point and 300 K vibrations. The channel's edges are HSE06's at r²SCAN's lattice, with the valence edge raised as spin–orbit coupling raises r²SCAN's. The code is our DFT code, but for the channel's lattice and spin–orbit shift and the glass's ε∞, which are VASP's.", "check_against_measurements": {"summary": "This method failed its check, against internal photoemission from one group on 12 channels and photoemission from seven groups on silicon. Between channels, a change in the insulator's conduction edge over the channel's valence edge was 0.68 eV off (root mean square), where 0.5 was allowed and predicting no change gives 0.70. A change of insulator was 0.69 eV off for electrons, against 0.64, and 0.87 for holes, against 0.92. Without silica, both were about twice as far off as predicting no change. Against internal photoemission, the conduction edges of insulators other than silica lay 0.5 eV too low on silicon, on average, and 0.5 eV too high on germanium. Barriers for holes were 0.7 eV too high on average, and Al₂O₃'s and HfO₂'s on silicon 0.9 to 2.3 eV too high. Nine of the alloy channels weren't compared, SiGe among them. The channel's gap, which the barrier for electrons subtracts, is unchecked, as are the density, the permittivity and the bonds.", "properties": {}}, "caveats": ["The potential feels no long-range field, and it sets where the ions near the interface end up, and so the interface's dipole. Melting eight pairs again in r²SCAN moved their mean barriers by up to 0.7 eV, and the standard errors leave that out.", "A stack has a gap if r²SCAN gives it over 0.3 eV at its one k-point. The others are averaged in, and the mean is unsound if they are the majority.", "By our own rule, a cell is partly crystallised if its cations' strongest Bragg peak is over half a perfect crystal's. Glassy ones have 0.15 to 0.4 of it, and some lie between.", "The hybrid's gaps of these glasses can miss those of real films by about 2 eV either way. Silica's is 9.9 eV against a measured 8.9 (Afanas'ev and Stesmans, 2000)."], "this_stack": {"electron_barrier_ev": 1.275, "hole_barrier_ev": 2.201, "r2scan_gap_at_one_k_point_ev": 1.457}, "mean_of_all_stacks": {"electron_barrier_ev": 1.375, "hole_barrier_ev": 2.102, "percent_with_a_gap": 100.0}, "partly_crystallised": false, "strongest_bragg_peak_of_the_cations": 0.187, "mean_atom_of_the_channel_faces": {"bonds_to_insulator_anions": 2.688, "bonds_to_insulator_cations": 0.312, "bonds_along_the_face": 0.0, "share_with_under_four_bonds": 0.062}, "largest_force_left_ev_angstrom": 0.069, "quench_ps": 14.1, "structure_from_learned_potential": {"lattice_angstrom": [[11.81, 0.0, 0.0], [0.0, 11.81, 0.0], [0.0, 0.0, 33.118]], "sites_fractional": [["In", 0.0134, 0.9984, 0.4434], ["In", 0.2504, 0.2536, 0.4625], ["In", 0.9723, 0.4759, 0.4423], ["In", 0.2744, 0.739, 0.4549], ["In", 0.4892, 0.9887, 0.4438], ["In", 0.731, 0.2315, 0.4444], ["In", 0.4836, 0.4647, 0.4453], ["In", 0.7869, 0.7697, 0.4502], ["P", 0.1188, 0.3566, 0.4046], ["P", 0.3552, 0.1229, 0.4059], ["P", 0.1367, 0.8635, 0.4035], ["P", 0.3766, 0.618, 0.4025], ["P", 0.6228, 0.3694, 0.3978], ["P", 0.8746, 0.1206, 0.4026], ["P", 0.6306, 0.8658, 0.4059], ["P", 0.8737, 0.6272, 0.4011], ["In", 0.9971, 0.2459, 0.3567], ["In", 0.2446, 0.9975, 0.3575], ["In", 0.0043, 0.7518, 0.3571], ["In", 0.2412, 0.493, 0.3597], ["In", 0.4893, 0.2404, 0.3583], ["In", 0.747, 0.9968, 0.3578], ["In", 0.4994, 0.7459, 0.3583], ["In", 0.7466, 0.501, 0.3564], ["P", 0.125, 0.125, 0.312], ["P", 0.375, 0.375, 0.312], ["P", 0.125, 0.625, 0.312], ["P", 0.375, 0.875, 0.312], ["P", 0.625, 0.125, 0.312], ["P", 0.875, 0.375, 0.312], ["P", 0.625, 0.625, 0.312], ["P", 0.875, 0.875, 0.312], ["In", 0.0, 0.0, 0.2674], ["In", 0.25, 0.25, 0.2674], ["In", 0.0, 0.5, 0.2674], ["In", 0.25, 0.75, 0.2674], ["In", 0.5, 0.0, 0.2674], ["In", 0.75, 0.25, 0.2674], ["In", 0.5, 0.5, 0.2674], ["In", 0.75, 0.75, 0.2674], ["P", 0.125, 0.375, 0.2229], ["P", 0.375, 0.125, 0.2229], ["P", 0.125, 0.875, 0.2229], ["P", 0.375, 0.625, 0.2229], ["P", 0.625, 0.375, 0.2229], ["P", 0.875, 0.125, 0.2229], ["P", 0.625, 0.875, 0.2229], ["P", 0.875, 0.625, 0.2229], ["In", 0.0, 0.25, 0.1783], ["In", 0.25, 0.0, 0.1783], ["In", 0.0, 0.75, 0.1783], ["In", 0.25, 0.5, 0.1783], ["In", 0.5, 0.25, 0.1783], ["In", 0.75, 0.0, 0.1783], ["In", 0.5, 0.75, 0.1783], ["In", 0.75, 0.5, 0.1783], ["P", 0.125, 0.125, 0.1337], ["P", 0.375, 0.375, 0.1337], ["P", 0.125, 0.625, 0.1337], ["P", 0.375, 0.875, 0.1337], ["P", 0.625, 0.125, 0.1337], ["P", 0.875, 0.375, 0.1337], ["P", 0.625, 0.625, 0.1337], ["P", 0.875, 0.875, 0.1337], ["In", 0.0028, 0.9982, 0.089], ["In", 0.2551, 0.2459, 0.0872], ["In", 0.0058, 0.4965, 0.0891], ["In", 0.2593, 0.7407, 0.0908], ["In", 0.5123, 0.9966, 0.0871], ["In", 0.748, 0.2497, 0.0891], ["In", 0.5058, 0.4986, 0.0884], ["In", 0.7528, 0.7507, 0.0864], ["P", 0.1385, 0.3807, 0.0431], ["P", 0.3993, 0.1368, 0.0421], ["P", 0.1382, 0.8701, 0.0487], ["P", 0.3871, 0.6285, 0.0435], ["P", 0.6447, 0.3866, 0.0409], ["P", 0.8738, 0.1247, 0.0458], ["P", 0.635, 0.8796, 0.0396], ["P", 0.8886, 0.625, 0.0455], ["In", 0.9952, 0.261, 0.0066], ["In", 0.2798, 0.9814, 0.0093], ["In", 0.0271, 0.7429, 0.0027], ["In", 0.2665, 0.5059, 0.9972], ["In", 0.4923, 0.2971, 0.999], ["In", 0.7815, 0.991, 0.9949], ["In", 0.5126, 0.7448, 0.9955], ["In", 0.7732, 0.5159, 0.9949], ["Ti", 0.2615, 0.8686, 0.795], ["Ti", 0.9354, 0.1155, 0.9053], ["Ti", 0.8002, 0.8273, 0.6914], ["Ti", 0.7718, 0.2182, 0.557], ["Hf", 0.6517, 0.6257, 0.9141], ["O", 0.9998, 0.0916, 0.7251], ["O", 0.6608, 0.8354, 0.6492], ["O", 0.4277, 0.2031, 0.7852], ["O", 0.9915, 0.3773, 0.8182], ["Ti", 0.0106, 0.7814, 0.7655], ["O", 0.7969, 0.1173, 0.6056], ["O", 0.3986, 0.5804, 0.8568], ["O", 0.8032, 0.6776, 0.678], ["O", 0.3986, 0.8514, 0.4784], ["Hf", 0.1653, 0.8889, 0.8975], ["O", 0.4174, 0.8938, 0.9773], ["O", 0.5032, 0.0135, 0.5106], ["O", 0.8432, 0.9572, 0.6581], ["Ti", 0.5974, 0.1784, 0.69], ["Ti", 0.6167, 0.3253, 0.8774], ["O", 0.183, 0.208, 0.7591], ["O", 0.0388, 0.5587, 0.7142], ["Ti", 0.2645, 0.2597, 0.5605], ["O", 0.7722, 0.1973, 0.6912], ["O", 0.4098, 0.4234, 0.9682], ["Ti", 0.12, 0.2829, 0.8057], ["O", 0.9366, 0.8153, 0.7202], ["Ti", 0.2088, 0.4944, 0.5072], ["O", 0.5652, 0.973, 0.9187], ["Hf", 0.3281, 0.3116, 0.6492], ["O", 0.7815, 0.6288, 0.8564], ["O", 0.3541, 0.1864, 0.6039], ["Hf", 0.6759, 0.0717, 0.889], ["O", 0.5974, 0.1765, 0.5705], ["O", 0.7468, 0.7721, 0.9168], ["O", 0.8704, 0.8445, 0.9854], ["O", 0.5572, 0.9504, 0.5848], ["O", 0.9237, 0.199, 0.5453], ["O", 0.7738, 0.7796, 0.8014], ["O", 0.3601, 0.3298, 0.7229], ["Ti", 0.5723, 0.23, 0.7926], ["Ti", 0.7099, 0.9261, 0.7845], ["Ti", 0.7903, 0.5504, 0.6489], ["Ti", 0.9084, 0.8059, 0.9324], ["O", 0.4296, 0.3433, 0.8893], ["O", 0.2474, 0.9899, 0.9427], ["Ti", 0.9028, 0.8262, 0.5299], ["O", 0.3728, 0.2181, 0.519], ["Ti", 0.1492, 0.8518, 0.5438], ["O", 0.8165, 0.4122, 0.4715], ["O", 0.9086, 0.8481, 0.876], ["Ti", 0.048, 0.1193, 0.5325], ["O", 0.321, 0.9881, 0.7614], ["O", 0.7099, 0.8679, 0.7321], ["O", 0.1556, 0.1524, 0.5676], ["Ti", 0.7821, 0.6201, 0.803], ["O", 0.7868, 0.435, 0.6847], ["Ti", 0.0423, 0.6091, 0.5902], ["O", 0.162, 0.1245, 0.0007], ["Ti", 0.4389, 0.8858, 0.5324], ["O", 0.9557, 0.645, 0.7896], ["O", 0.3275, 0.6162, 0.5065], ["Ti", 0.4928, 0.561, 0.6255], ["O", 0.2287, 0.2409, 0.9298], ["O", 0.9973, 0.9153, 0.7919], ["O", 0.6249, 0.0626, 0.6537], ["O", 0.3861, 0.0975, 0.8941], ["Ti", 0.4152, 0.9623, 0.9247], ["O", 0.9545, 0.2691, 0.8938], ["O", 0.8058, 0.8849, 0.5651], ["O", 0.1673, 0.4271, 0.7763], ["O", 0.4131, 0.5029, 0.7827], ["O", 0.6322, 0.2303, 0.919], ["O", 0.4135, 0.4576, 0.6527], ["O", 0.7293, 0.1744, 0.5078], ["Ti", 0.8931, 0.4071, 0.9158], ["Ti", 0.1473, 0.1194, 0.9473], ["O", 0.83, 0.1261, 0.8617], ["Ti", 0.3056, 0.458, 0.7495], ["O", 0.2973, 0.8893, 0.556], ["O", 0.1249, 0.5372, 0.5534], ["O", 0.9904, 0.1518, 0.9566], ["Ti", 0.4045, 0.5008, 0.9122], ["O", 0.0358, 0.9614, 0.5389], ["Hf", 0.7921, 0.3366, 0.7331], ["O", 0.4139, 0.9622, 0.6432], ["O", 0.6996, 0.9405, 0.8469], ["O", 0.2219, 0.2605, 0.8434], ["O", 0.6457, 0.5516, 0.6303], ["O", 0.9077, 0.5554, 0.6101], ["O", 0.504, 0.2432, 0.6553], ["Ti", 0.4725, 0.6152, 0.5276], ["O", 0.9962, 0.1859, 0.6527], ["O", 0.901, 0.3779, 0.9711], ["O", 0.7691, 0.5062, 0.9313], ["O", 0.1537, 0.7985, 0.496], ["O", 0.0287, 0.7553, 0.5652], ["O", 0.1331, 0.6171, 0.6342], ["O", 0.2527, 0.1752, 0.6868], ["O", 0.0745, 0.0501, 0.8961], ["Ti", 0.9578, 0.0547, 0.7752], ["O", 0.1804, 0.3364, 0.5169], ["O", 0.6072, 0.1788, 0.8456], ["O", 0.0131, 0.4906, 0.9023], ["O", 0.642, 0.6364, 0.9759], ["Hf", 0.5394, 0.1821, 0.5124], ["O", 0.167, 0.3778, 0.6764], ["O", 0.7842, 0.264, 0.792], ["O", 0.4701, 0.64, 0.9275], ["O", 0.8224, 0.4834, 0.7688], ["O", 0.8019, 0.0412, 0.9325], ["Ti", 0.4986, 0.8414, 0.655], ["O", 0.3508, 0.8451, 0.8963], ["Ti", 0.5193, 0.5163, 0.8222], ["O", 0.5798, 0.7345, 0.8663], ["O", 0.2562, 0.5186, 0.9214], ["O", 0.5883, 0.5603, 0.4937], ["Ti", 0.8637, 0.1152, 0.6563], ["O", 0.6283, 0.5915, 0.7971], ["O", 0.962, 0.6679, 0.9433], ["Ti", 0.4644, 0.9642, 0.742], ["Ti", 0.7702, 0.8041, 0.8612], ["Hf", 0.996, 0.4874, 0.7668], ["Hf", 0.491, 0.0931, 0.6137], ["O", 0.1477, 0.7187, 0.8905], ["Ti", 0.8715, 0.2683, 0.8356], ["Ti", 0.7013, 0.4401, 0.5071], ["O", 0.0054, 0.168, 0.8107], ["O", 0.5752, 0.1461, 0.4529], ["O", 0.5136, 0.7538, 0.5431], ["O", 0.8046, 0.0398, 0.7755], ["Ti", 0.3283, 0.1826, 0.7382], ["O", 0.0998, 0.1232, 0.4794], ["O", 0.4681, 0.5299, 0.5716], ["O", 0.8282, 0.7091, 0.5085], ["O", 0.5711, 0.3684, 0.8177], ["O", 0.1651, 0.7775, 0.7661], ["O", 0.2732, 0.5661, 0.7137], ["Ti", 0.153, 0.5355, 0.6803], ["O", 0.1926, 0.9192, 0.8382], ["O", 0.3328, 0.4148, 0.4705], ["O", 0.0522, 0.8688, 0.9428], ["O", 0.5799, 0.4874, 0.8826], ["O", 0.149, 0.6266, 0.9774], ["O", 0.5899, 0.3454, 0.4933], ["O", 0.4793, 0.843, 0.7106], ["O", 0.1136, 0.5471, 0.4716], ["O", 0.4478, 0.7052, 0.6377], ["O", 0.2579, 0.3693, 0.5978], ["Ti", 0.4303, 0.7333, 0.8648], ["Hf", 0.7141, 0.9517, 0.6088], ["Ti", 0.3212, 0.2327, 0.8862], ["O", 0.5693, 0.9923, 0.781], ["O", 0.8966, 0.8978, 0.4771], ["Ti", 0.1095, 0.6025, 0.9218], ["O", 0.7475, 0.374, 0.554], ["O", 0.7743, 0.3592, 0.8694], ["O", 0.6226, 0.2692, 0.739], ["Hf", 0.0869, 0.2277, 0.7012], ["O", 0.384, 0.7933, 0.8157], ["O", 0.9694, 0.3309, 0.7333], ["O", 0.4727, 0.1014, 0.7158]]}, "structure_after_r2scan": {"lattice_angstrom": [[11.81, 0.0, 0.0], [0.0, 11.81, 0.0], [0.0, 0.0, 33.118]], "sites_fractional": [["In", 0.0072, 0.9936, 0.4434], ["In", 0.2458, 0.255, 0.4609], ["In", 0.9689, 0.4774, 0.4415], ["In", 0.2661, 0.7395, 0.4531], ["In", 0.4868, 0.9944, 0.4415], ["In", 0.7295, 0.2349, 0.4436], ["In", 0.4818, 0.4675, 0.4444], ["In", 0.7806, 0.7648, 0.4493], ["P", 0.1144, 0.3566, 0.4042], ["P", 0.3511, 0.126, 0.4048], ["P", 0.1336, 0.8638, 0.4031], ["P", 0.3738, 0.6189, 0.402], ["P", 0.6209, 0.371, 0.3971], ["P", 0.8717, 0.119, 0.4028], ["P", 0.6273, 0.8655, 0.4057], ["P", 0.8712, 0.6274, 0.4], ["In", 0.9948, 0.243, 0.3566], ["In", 0.2433, 0.9968, 0.3571], ["In", 0.0031, 0.7509, 0.3568], ["In", 0.2401, 0.4922, 0.3598], ["In", 0.4889, 0.2403, 0.3583], ["In", 0.7455, 0.9952, 0.3579], ["In", 0.4979, 0.7452, 0.3581], ["In", 0.7456, 0.4997, 0.3559], ["P", 0.125, 0.125, 0.312], ["P", 0.375, 0.375, 0.312], ["P", 0.125, 0.625, 0.312], ["P", 0.375, 0.875, 0.312], ["P", 0.625, 0.125, 0.312], ["P", 0.875, 0.375, 0.312], ["P", 0.625, 0.625, 0.312], ["P", 0.875, 0.875, 0.312], ["In", 0.0, 0.0, 0.2674], ["In", 0.25, 0.25, 0.2674], ["In", 0.0, 0.5, 0.2674], ["In", 0.25, 0.75, 0.2674], ["In", 0.5, 0.0, 0.2674], ["In", 0.75, 0.25, 0.2674], ["In", 0.5, 0.5, 0.2674], ["In", 0.75, 0.75, 0.2674], ["P", 0.125, 0.375, 0.2229], ["P", 0.375, 0.125, 0.2229], ["P", 0.125, 0.875, 0.2229], ["P", 0.375, 0.625, 0.2229], ["P", 0.625, 0.375, 0.2229], ["P", 0.875, 0.125, 0.2229], ["P", 0.625, 0.875, 0.2229], ["P", 0.875, 0.625, 0.2229], ["In", 0.0, 0.25, 0.1783], ["In", 0.25, 0.0, 0.1783], ["In", 0.0, 0.75, 0.1783], ["In", 0.25, 0.5, 0.1783], ["In", 0.5, 0.25, 0.1783], ["In", 0.75, 0.0, 0.1783], ["In", 0.5, 0.75, 0.1783], ["In", 0.75, 0.5, 0.1783], ["P", 0.125, 0.125, 0.1337], ["P", 0.375, 0.375, 0.1337], ["P", 0.125, 0.625, 0.1337], ["P", 0.375, 0.875, 0.1337], ["P", 0.625, 0.125, 0.1337], ["P", 0.875, 0.375, 0.1337], ["P", 0.625, 0.625, 0.1337], ["P", 0.875, 0.875, 0.1337], ["In", 0.0008, 0.0005, 0.0891], ["In", 0.2512, 0.248, 0.0873], ["In", 0.0033, 0.4981, 0.0887], ["In", 0.2568, 0.742, 0.0905], ["In", 0.5075, 0.9991, 0.0882], ["In", 0.7455, 0.2522, 0.0891], ["In", 0.5032, 0.5005, 0.088], ["In", 0.7506, 0.7519, 0.0873], ["P", 0.1333, 0.3797, 0.042], ["P", 0.3928, 0.1348, 0.0422], ["P", 0.134, 0.8712, 0.0488], ["P", 0.3808, 0.6271, 0.0423], ["P", 0.6415, 0.389, 0.0404], ["P", 0.8685, 0.124, 0.0454], ["P", 0.6312, 0.8825, 0.041], ["P", 0.8821, 0.6264, 0.0452], ["In", 0.988, 0.2609, 0.0059], ["In", 0.2734, 0.9821, 0.0083], ["In", 0.0194, 0.7464, 0.003], ["In", 0.2586, 0.5043, 0.9959], ["In", 0.4878, 0.293, 0.0014], ["In", 0.7741, 0.9919, 0.9945], ["In", 0.5088, 0.7502, 0.998], ["In", 0.7647, 0.5227, 0.9932], ["Ti", 0.2398, 0.8531, 0.7969], ["Ti", 0.9201, 0.1109, 0.9052], ["Ti", 0.7925, 0.8203, 0.6882], ["Ti", 0.7657, 0.2195, 0.5557], ["Hf", 0.6351, 0.6198, 0.9112], ["O", 0.9959, 0.0837, 0.7272], ["O", 0.6492, 0.8328, 0.6463], ["O", 0.4288, 0.201, 0.7834], ["O", 0.9791, 0.3702, 0.8171], ["Ti", 0.9881, 0.7772, 0.766], ["O", 0.7902, 0.1122, 0.603], ["O", 0.364, 0.5519, 0.8599], ["O", 0.796, 0.6728, 0.6722], ["O", 0.3903, 0.8542, 0.4757], ["Hf", 0.1457, 0.877, 0.8984], ["O", 0.4127, 0.8961, 0.9759], ["O", 0.4926, 0.0201, 0.5072], ["O", 0.8358, 0.9521, 0.6564], ["Ti", 0.5881, 0.1693, 0.6903], ["Ti", 0.5999, 0.3145, 0.8775], ["O", 0.1794, 0.2044, 0.7594], ["O", 0.0261, 0.5475, 0.7117], ["Ti", 0.2575, 0.2577, 0.5588], ["O", 0.7652, 0.1908, 0.6902], ["O", 0.4082, 0.4165, 0.9685], ["Ti", 0.1087, 0.2745, 0.8052], ["O", 0.9261, 0.8064, 0.718], ["Ti", 0.2081, 0.495, 0.5051], ["O", 0.5501, 0.955, 0.9101], ["Hf", 0.3182, 0.3073, 0.6476], ["O", 0.7699, 0.6205, 0.8527], ["O", 0.3489, 0.1848, 0.6023], ["Hf", 0.6653, 0.0593, 0.885], ["O", 0.5891, 0.1869, 0.5691], ["O", 0.7339, 0.7661, 0.9092], ["O", 0.8492, 0.8375, 0.9848], ["O", 0.5613, 0.962, 0.5789], ["O", 0.9177, 0.1993, 0.5437], ["O", 0.7777, 0.7696, 0.7967], ["O", 0.3505, 0.336, 0.7249], ["Ti", 0.5734, 0.2428, 0.7918], ["Ti", 0.7009, 0.9121, 0.7815], ["Ti", 0.7861, 0.5421, 0.645], ["Ti", 0.8917, 0.7939, 0.9337], ["O", 0.4185, 0.3278, 0.8905], ["O", 0.2304, 0.9804, 0.942], ["Ti", 0.898, 0.8157, 0.5284], ["O", 0.3671, 0.2211, 0.5173], ["Ti", 0.1424, 0.8506, 0.543], ["O", 0.8108, 0.414, 0.4702], ["O", 0.919, 0.8329, 0.8764], ["Ti", 0.0401, 0.1158, 0.5308], ["O", 0.3096, 0.9656, 0.7645], ["O", 0.7003, 0.8548, 0.7289], ["O", 0.1513, 0.147, 0.5646], ["Ti", 0.7724, 0.6086, 0.7989], ["O", 0.7851, 0.4291, 0.6818], ["Ti", 0.0387, 0.6036, 0.5887], ["O", 0.1475, 0.1184, 0.0008], ["Ti", 0.4301, 0.89, 0.5284], ["O", 0.9493, 0.6344, 0.7889], ["O", 0.3245, 0.6182, 0.5043], ["Ti", 0.4885, 0.5528, 0.6224], ["O", 0.2148, 0.2307, 0.9296], ["O", 0.9699, 0.9121, 0.7923], ["O", 0.6213, 0.0618, 0.6516], ["O", 0.3699, 0.0861, 0.8926], ["Ti", 0.4025, 0.9508, 0.9222], ["O", 0.9392, 0.2652, 0.8925], ["O", 0.8009, 0.8738, 0.5637], ["O", 0.159, 0.4236, 0.7769], ["O", 0.4051, 0.516, 0.7846], ["O", 0.621, 0.2124, 0.9167], ["O", 0.4077, 0.4503, 0.6497], ["O", 0.7237, 0.1753, 0.5068], ["Ti", 0.8776, 0.4021, 0.9157], ["Ti", 0.1319, 0.1106, 0.9477], ["O", 0.8194, 0.1197, 0.8596], ["Ti", 0.2975, 0.4637, 0.7519], ["O", 0.2901, 0.8916, 0.553], ["O", 0.1243, 0.5372, 0.5518], ["O", 0.976, 0.1499, 0.9562], ["Ti", 0.392, 0.4846, 0.9138], ["O", 0.0278, 0.9577, 0.5372], ["Hf", 0.7866, 0.3313, 0.7303], ["O", 0.4166, 0.9541, 0.6379], ["O", 0.7054, 0.9251, 0.844], ["O", 0.2099, 0.252, 0.8431], ["O", 0.6419, 0.5411, 0.6259], ["O", 0.9036, 0.5455, 0.6064], ["O", 0.4918, 0.235, 0.6569], ["Ti", 0.4685, 0.6197, 0.5258], ["O", 0.9893, 0.1756, 0.6534], ["O", 0.8884, 0.3758, 0.9703], ["O", 0.7533, 0.5041, 0.9298], ["O", 0.1455, 0.7959, 0.4954], ["O", 0.0229, 0.7507, 0.5643], ["O", 0.1268, 0.6101, 0.6335], ["O", 0.2504, 0.1734, 0.6872], ["O", 0.0555, 0.0395, 0.8973], ["Ti", 0.9363, 0.0518, 0.775], ["O", 0.1765, 0.3375, 0.5153], ["O", 0.5985, 0.173, 0.8427], ["O", 0.9994, 0.4836, 0.9024], ["O", 0.6304, 0.6423, 0.9723], ["Hf", 0.534, 0.1876, 0.5107], ["O", 0.1574, 0.3705, 0.6752], ["O", 0.7678, 0.2633, 0.7914], ["O", 0.4512, 0.6323, 0.9249], ["O", 0.8163, 0.4763, 0.7656], ["O", 0.7881, 0.0328, 0.9303], ["Ti", 0.4904, 0.8312, 0.6542], ["O", 0.3304, 0.8335, 0.8967], ["Ti", 0.5124, 0.5288, 0.8241], ["O", 0.542, 0.6823, 0.8561], ["O", 0.241, 0.504, 0.9276], ["O", 0.5844, 0.566, 0.4919], ["Ti", 0.8537, 0.1096, 0.6542], ["O", 0.623, 0.5814, 0.7911], ["O", 0.942, 0.6568, 0.9448], ["Ti", 0.4488, 0.95, 0.7426], ["Ti", 0.7855, 0.7933, 0.8567], ["Hf", 0.9907, 0.4809, 0.7657], ["Hf", 0.4892, 0.094, 0.6115], ["O", 0.138, 0.7046, 0.8926], ["Ti", 0.8586, 0.2656, 0.8354], ["Ti", 0.6976, 0.4441, 0.5062], ["O", 0.9925, 0.1629, 0.8101], ["O", 0.5729, 0.1519, 0.4511], ["O", 0.506, 0.7595, 0.5413], ["O", 0.7809, 0.0378, 0.7707], ["Ti", 0.3272, 0.1886, 0.739], ["O", 0.0917, 0.1214, 0.4783], ["O", 0.4632, 0.5277, 0.5682], ["O", 0.8244, 0.6982, 0.5069], ["O", 0.5577, 0.3737, 0.819], ["O", 0.1405, 0.7719, 0.7655], ["O", 0.2625, 0.5627, 0.7135], ["Ti", 0.1435, 0.5273, 0.6795], ["O", 0.1697, 0.9096, 0.8392], ["O", 0.3287, 0.4163, 0.4683], ["O", 0.0374, 0.8553, 0.9458], ["O", 0.5624, 0.4755, 0.8853], ["O", 0.133, 0.6239, 0.9789], ["O", 0.5841, 0.3511, 0.4921], ["O", 0.4625, 0.8333, 0.7088], ["O", 0.1122, 0.549, 0.4698], ["O", 0.4422, 0.6954, 0.6345], ["O", 0.2454, 0.3647, 0.5969], ["Ti", 0.3935, 0.7033, 0.8681], ["Hf", 0.7085, 0.9465, 0.6058], ["Ti", 0.3069, 0.2217, 0.8863], ["O", 0.5521, 0.9488, 0.7827], ["O", 0.8918, 0.8891, 0.476], ["Ti", 0.0957, 0.5915, 0.9244], ["O", 0.744, 0.3757, 0.5525], ["O", 0.7579, 0.3526, 0.8691], ["O", 0.6154, 0.2716, 0.7364], ["Hf", 0.0814, 0.2183, 0.7016], ["O", 0.3445, 0.7598, 0.8188], ["O", 0.9637, 0.3214, 0.7326], ["O", 0.4675, 0.09, 0.7174]]}, "definitions": "The barrier for holes is the channel's valence edge less the insulator's, and that for electrons is the insulator's conduction edge less the channel's. By our own rule, the glass's valence edge passes over one filled level for every 20 anions, which in oxides usually puts it 0.2 to 0.7 eV under the highest, and with nitrogen can put it further. Its conduction edge passes over up to as many empty levels that are spread over fewer than ten atoms.", "run_times": ["r²SCAN and HSE06 on the channel's crystal in our DFT code (8 atoms): 28 s on 16 vCPUs (AMD EPYC).", "melt, quench and vibrations of the glass with PET-MAD, 6 runs (105 atoms): 1,801 to 2,863 s each on 4 vCPUs (AMD EPYC).", "r²SCAN relaxation of the glass in our DFT code, 6 runs (105 atoms): 238 to 705 s each on 16 vCPUs (AMD EPYC, Intel Xeon).", "levels of the glass in our DFT code, once with HSE06 and twice with dielectric-dependent PBE0, 6 runs (105 atoms): 349 to 1,155 s each on 16 vCPUs (AMD EPYC, Intel Xeon).", "melt and quench of the insulator on the channel with PET-MAD, 10 runs (250 atoms): 639 to 1,597 s each on 16 vCPUs (AMD EPYC, Intel Xeon).", "r²SCAN relaxation of the stack in our DFT code, 10 runs (250 atoms): 276 to 652 s each on 16 vCPUs (AMD EPYC, Intel Xeon)."]}